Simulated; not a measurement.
{"formula": "CsFeF4", "space_group": "Pmma", "property": "altermagnetism and spin splitting", "method": {"name": "r²SCAN+U (U = 2.5 eV on Fe)", "program": "dft", "known_error": "Its classing of a given order agreed with a second analysis for all 137 antiferromagnets in our tests, so it is as sure as the calculated order and structure."}, "notes": ["The remaining notes are on the crystal's structure and ground state.", "In our tests on five chlorides and bromides, the gap in r²SCAN with a U was up to 1.5 eV too narrow. We have tested no fluoride, whose gap may be several eV too narrow.", "r²SCAN+U can choose the wrong magnetic order, or give one to a crystal that really has none."], "values": {"is_altermagnet": false, "largest_spin_moment_within_a_sphere_μB": 4.02, "best_other_order_less_best_altermagnet_meV_per_magnetic_atom": -53}, "structure": {"cell": {"a": 7.799, "b": 3.939, "c": 6.527}, "sites": [["Cs", "2e", 0.25, 0, 0.4619], ["Fe", "2b", 0, 0.5, 0], ["F", "2a", 0, 0, 0], ["F", "2f", 0.25, 0.5, 0.0527], ["F", "4j", 0.0335, 0.5, 0.7148]], "relaxed_in": "r²SCAN+U (U = 2.5 eV on Fe)", "starting_structure": "a calculated one from the Materials Cloud three-dimensional crystals database, as copied in the data set Massive Atomic Diversity"}, "ground_state": {"method": "r²SCAN+U", "program": "dft", "energy_above_hull_meV_per_atom": 0, "magnetic_order": "antiferromagnetic"}, "notes_on_the_results": {"notes": ["In the calculated order, spins are opposed in all of the Fe–Fe pairs at 3.90 Å and in all at 3.94 Å. The real crystal's pattern can be another.", "It isn't an altermagnet, since a translation takes one spin's atoms to the other's, which makes the two spins' bands the same at every k-point. Of the orders that were searched, the best altermagnet lies 53 meV per Fe higher. That compares the best order of each sort on the structure and k-points of the search's rougher runs, and so leaves out what each gains by relaxing.", "The remaining notes are on the crystal's structure and ground state.", "The crystal's relaxation began in space group Pbcm with 24 atoms in the primitive cell, and ended within 0.03 Å of the higher symmetry of space group Pmma."]}}